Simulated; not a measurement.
{"formula": "YBi2", "space_group": "I4/mcm", "property": "relaxed structure and formation energy", "method": {"name": "r²SCAN+rVV10", "program": "dft"}, "notes": ["A learned potential took the relaxation's first steps, and DFT finished it. No distortion of lower symmetry was looked for, except any that an order of spins or orbitals brings, so the crystal may be unstable against one.", "The values with spin–orbit coupling rest on a further run, with no atom moved. All the others leave it out. In our tests on four compounds of Pb, formation energies lay 0.12 eV per atom below measured enthalpies on average without the coupling, and 0.03 below with it.", "The hull is built from a list of measured and predicted phases of these elements, in the same method. Most of those were relaxed by a learned potential and then loosely by DFT, which in a few left the potential's cell as it was.", "In our tests the cohesive energies of 22 transition metals missed by 0.4 eV per atom on average, and a compound carries its elements' errors in proportion.", "Without spin–orbit coupling, which lowers free atoms of Tl, Pb, Bi and Po, the cohesive energy is too high.", "The states at the Fermi level are averaged over about 0.1 eV.", "The formation energy is relative to hcp Y (ferromagnetic in r²SCAN+rVV10, unlike the real metal; the moments lower that metal by about 40 meV per Y atom) and rhombohedral Bi."], "structure": {"cell": {"a": 6.616, "c": 8.554}, "sites": [["Y", "4a", 0, 0, 0.25], ["Bi", "8h", 0.1677, 0.6677, 0]], "relaxed_in": "r²SCAN+rVV10", "before_relaxation": {"source": "a calculated one from the Alexandria database", "space_group": "I4/mcm", "cell": {"a": 6.675, "c": 8.642}, "sites": [["Y", "4a", 0, 0, 0.25], ["Bi", "8h", 0.1688, 0.6688, 0]]}}, "values": {"formation_energy_eV_per_atom": -0.648, "energy_above_hull_meV_per_atom": 112, "cohesive_energy_eV_per_atom": 3.79, "band_gap_eV": 0.0, "states_at_fermi_level_per_eV_per_atom": 0.39, "unenhanced_sommerfeld_coefficient_mJ_per_K2_per_mol_of_atoms": 0.93, "density_g_per_cm3": 8.99, "volume_Å3_per_atom": 31.2, "magnetic_order": "none", "formation_energy_with_spin_orbit_eV_per_atom": -0.626, "band_gap_with_spin_orbit_eV": 0.0, "states_at_fermi_level_with_spin_orbit_per_eV_per_atom": 0.49, "dimensions_of_bonding": 3, "is_polar": false, "nearest_neighbours_Å": {"Bi–Bi": 3.14, "Y–Bi": 3.26}, "neighbours": {"Y": "8 Bi at 3.26 Å", "Bi": "5 Bi (1 at 3.14 and 4 at 3.48 Å) and 4 Y at 3.26 Å"}, "lowest_mixture_of_other_formulas": [{"formula": "YBi", "space_group": "Fm-3m", "share_of_atoms": 0.667, "formation_energy_eV_per_atom": -1.141, "structure_is_from": "the Materials Project"}, {"formula": "Bi", "share_of_atoms": 0.333}], "energy_above_that_mixture_meV_per_atom": 112}, "notes_on_the_results": {"notes": ["Another structure of this formula, one from Alexandria in space group Pnma, lies 32 meV per atom below the crystal. That structure has a formation energy of −0.680 eV per atom and 29.8 Å³ per atom, and is listed with 12 atoms in its primitive cell. On its own mesh of k-points, that structure's gap is zero in r²SCAN+rVV10.", "No lower state came from starting with parallel spins."], "on_the_method": {"known_error": "On compounds with a large volume per atom in our tests, it missed measured formation enthalpies by 0.06 eV per atom and volumes by 1.7% on average. Its competing phases and elements may have used any of our builds. Put on one zero, their energies agreed within 0.13 meV per atom in nine of ten, but about one magnetic run in fifty ended in another state."}}, "run_times": {"relaxation_and_ground_state": ["The learned potential PET-MAD, first guess at the structure, which DFT may not use (6 atoms): 16 s on 4 vCPUs (AMD EPYC).", "r²SCAN+rVV10 single point, 5 runs (6 atoms): from 7 s (192 k-points, light settings) to 18 s (8×8×8 k-mesh) on 4 vCPUs (Intel Xeon), summing to 67 s.", "r²SCAN+rVV10 relaxation (6 atoms, 192 k-points, 5 steps): 12 s on 4 vCPUs (Intel Xeon).", "r²SCAN+rVV10 single point with band energies (6 atoms, 6×6×6 k-mesh, bands at 114 k-points): 17 s on 4 vCPUs (Intel Xeon).", "r²SCAN+rVV10 single point with density of states (6 atoms, 5×5×5 k-mesh, 10×10×10 k-mesh for the density of states): 20 s on 4 vCPUs (Intel Xeon).", "r²SCAN+rVV10+SOC single point with density of states (6 atoms, 5×5×5 k-mesh, 10×10×10 k-mesh for the density of states): 11 s on 16 vCPUs (Intel Xeon).", "Together these used 12 vCPU-minutes."]}}